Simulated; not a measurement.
{"formula": "Li4Ti3S8", "space_group": "R-3m", "property": "refractive index and optical absorption", "method": {"name": "r²SCAN by independent particles, moved to HSE06's gap, without excitons, local fields, phonons or spin–orbit coupling", "program": "dft", "known_error": "In our tests on 54 crystals with direct gaps over 1.2 eV, it missed the refractive index measured below the gap by 3% on average, while Abbe numbers were about a quarter too high, and absorption near the edge was often only half the measured."}, "notes": ["The onsets share the error of HSE06's gap. In our tests on 150 semiconductors to which it gave 1 to 4 eV, HSE06 missed the measured gap by 0.3 eV on average, and was up to about 1 eV too narrow in ionic ones."], "caution": "Some of these results are doubtful; see the notes after them.", "structure": {"cell": {"a": 7.039, "c": 19.112}, "sites": [["Li", "3a", 0, 0, 0], ["Li", "3b", 0, 0, 0.5], ["Li", "6c", 0, 0, 0.3635], ["Ti", "9d", 0.5, 0, 0.5], ["S", "6c", 0, 0, 0.2384], ["S", "18h", 0.1597, 0.8403, 0.0939]], "relaxed_in": "r²SCAN", "starting_structure": "a calculated one from the Alexandria database"}, "values": {"refractive_index_at_long_wavelengths": 3.2, "electronic_permittivity": 10.2, "refractive_index_at_589_nm": 3.66, "refractive_index_at_589_nm_by_polarisation": {"across c": 3.92, "along c": 3.07}, "birefringence_at_long_wavelengths": 0.84, "birefringence_at_589_nm": 0.847, "abbe_number": null, "onset_of_direct_absorption_at_1_per_μm_eV": 1.01, "onset_above_band_gap_eV": 0.0, "onset_of_direct_absorption_at_10_per_μm_eV": 1.18, "direct_absorption_at_589_nm_per_μm": 11, "efficiency_of_an_ideal_solar_cell_0.5_μm_thick_by_direct_absorption_percent": 31.5}, "ground_state": {"method": "r²SCAN", "program": "dft", "energy_above_hull_meV_per_atom": 36, "magnetic_order": "none"}, "notes_on_the_results": {"notes": ["Every transition is moved up by 0.55 eV, which makes the least direct gap 1.01 eV, as in HSE06. That is also its band gap.", "The transition across r²SCAN's least direct gap, at Γ, is weak: its Kane energy 2|p|²/m is 0.68 eV, as a mean over polarisations (1.0 across c and 0.00 along c). Several states lie at each end, and the Kane energy is summed over those at one end. The first transition at that point whose mean Kane energy is 1 eV or more lies 1.16 eV higher.", "Some polarisation reaches 1 per μm at 1.01 eV, and at 1.71 eV all of them do, a spread of 0.70 eV. By axis, it is first reached at 1.01 eV across c and 1.71 eV along c.", "Up to 8 eV, the mean ε₂, smoothed by 0.1 eV, has peaks of 7.1 at 1.4 eV, 12 at 2.5 eV and 8.3 at 4.8 eV.", "Light of 589 nm lies above the direct gap, so the index there is the real part of a complex one, which we haven't tested and which can change fast with the wavelength. The mean index rises by 0.2098 from 656 to 486 nm, for an Abbe number of 12.7, which doesn't count, since the crystal absorbs at or near those wavelengths.", "Sunlight (AM1.5G) offers 47.8 mA/cm² above the band gap of 1.01 eV, of which a film 500 nm thick on a mirror, with no reflection at its front, absorbs 47.6. With only the radiative loss of a perfect absorber with that gap, a film's efficiency would be 31.5%. That is as uncertain as the absorption near the edge.", "The shift exceeds the gap that it corrects, so the strength of the absorption near the edge is uncertain.", "The remaining notes are on the crystal's structure and ground state.", "In r²SCAN, a gap as narrow as this crystal's is often half the real one, or less."]}, "run_times": {"this_property": ["HSE06 single point with band energies (15 atoms, 4×4×4 k-mesh, bands at 2 k-points): 24 s on 16 vCPUs (Intel Xeon).", "r²SCAN single point with independent-particle optics (15 atoms, 5×5×5 k-mesh, 118 bands, k·p interpolation between the k-points): 22 s on 4 vCPUs (AMD EPYC).", "r²SCAN single point with independent-particle optics (15 atoms, 5×5×5 k-mesh, 1 k-point for the optics, 34 empty bands): 20 s on 4 vCPUs (Intel Xeon).", "Together these used 9.2 vCPU-minutes."]}}